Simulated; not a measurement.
{"formula": "ZrVIr", "space_group": "Amm2", "property": "plasma frequency and Fermi velocity", "method": {"name": "r²SCAN", "program": "The DFT code and BoltzTraP2 26.3.1", "known_error": "In our tests on 28 metals, its plasma frequencies missed the measured ones by 13% in the median and were mostly too high, most of all in the magnets Fe and FeSn, at 1.7 and 2.6 times the measured."}, "notes": ["BoltzTraP2 interpolated the bands from 1225 irreducible k-points. The sums over the Fermi surface are at 300 K, without spin–orbit coupling. The plasma frequency is Drude's, unscreened. All electrons are taken to have one mean free path λ, which isn't calculated. Correlations that make electrons heavier are left out."], "structure": {"cell": {"a": 8.153, "b": 5.295, "c": 9.201}, "sites": [["Zr", "4c", 0.1939, 0, 0], ["Zr", "4c", 0.3166, 0, 0.3305], ["V", "4c", 0.2517, 0, 0.6656], ["V", "4d", 0, 0.2459, 0.2543], ["Ir", "2a", 0, 0, 0.499], ["Ir", "2b", 0.5, 0, 0.8362], ["Ir", "4e", 0.5, 0.2482, 0.0824]], "relaxed_in": "r²SCAN", "starting_structure": "a calculated one, made by putting other elements into a structure from the Materials Project or the Crystallography Open Database and relaxing it with the learned potential PET-OMat"}, "values": {"plasma_frequency_eV": 1.93, "rms_fermi_velocity_1e5_m_per_s": 2.07, "resistivity_times_mean_free_path_1e-16_ohm_m2": 30.4, "lowest_plasma_frequency_eV": 1.82, "highest_plasma_frequency_eV": 2.1, "resistivity_times_mean_free_path_along_best_axis_1e-16_ohm_m2": 29.2, "resistivity_times_mean_free_path_along_worst_axis_1e-16_ohm_m2": 31.4}, "ground_state": {"method": "r²SCAN", "program": "dft", "energy_above_hull_meV_per_atom": 77, "magnetic_order": "none"}, "notes_on_the_results": {"notes": ["The plasma frequency is 2.10 eV along c, 1.87 along b and 1.82 along a, with a root mean square of 1.93. On their own k-mesh, these sums have 0.55 states per eV and atom at the Fermi level.", "The resistivity times λ is 29.2 × 10⁻¹⁶ Ω m² along c, 30.6 along b and 31.4 along a, with a harmonic mean of 30.4.", "The remaining notes are on the crystal's structure and ground state.", "The crystal lies 77 meV per atom above another structure of this formula, one from Alexandria in space group Imma."]}, "run_times": {"this_property": ["r²SCAN single point with band energies, 8 runs (12 atoms, 240 k-points): from 23 s (bands at 75 k-points) to 1.7 min (bands at 320 k-points) on 16 vCPUs, summing to 7.0 min.", "BoltzTraP2, band interpolation and Boltzmann transport, 4 runs (12 atoms, 9 bands): from 3 s (192 irreducible k-points) to 9 s (1,225 irreducible k-points) on 4 vCPUs (AMD EPYC), summing to 20 s.", "Together these used 1.9 vCPU-hours."]}}